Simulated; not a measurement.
{"formula": "Nb3Si(PO4)6", "space_group": "R3", "property": "refractive index and optical absorption", "method": {"name": "r²SCAN by independent particles, moved to HSE06's gap, without excitons, local fields, phonons or spin–orbit coupling", "program": "dft", "known_error": "We have no test on magnets, and in our tests on 54 other crystals with direct gaps over 1.2 eV, it missed the refractive index measured below the gap by 3% on average."}, "notes": ["The onsets share the error of HSE06's gap. In our one test on a magnet of a 4d or 5d metal HSE06's gap was about 2 eV wider than the measured one, and in 44 magnetic insulators of 3d metals it missed by 0.7 eV on average.", "The remaining notes are on the crystal's structure and ground state.", "r²SCAN can choose the wrong magnetic order, or give one to a crystal that really has none."], "caution": "Some of these results are doubtful; see the notes after them.", "structure": {"cell": {"a": 8.557, "c": 21.69}, "sites": [["Nb", "3a", 0, 0, 0], ["Nb", "3a", 0, 0, 0.2176], ["Nb", "3a", 0, 0, 0.498], ["Si", "3a", 0, 0, 0.7158], ["P", "9b", 0.0527, 0.3614, 0.7754], ["P", "9b", 0.0632, 0.6719, 0.2794], ["O", "9b", 0.0081, 0.1917, 0.0528], ["O", "9b", 0.036, 0.8389, 0.5542], ["O", "9b", 0.0172, 0.1726, 0.7645], ["O", "9b", 0.061, 0.8472, 0.2718], ["O", "9b", 0.153, 0.4629, 0.1175], ["O", "9b", 0.1505, 0.684, 0.6185], ["O", "9b", 0.1692, 0.4439, 0.8325], ["O", "9b", 0.1711, 0.6834, 0.3363]], "relaxed_in": "r²SCAN", "starting_structure": "a guess, made by putting other elements into another crystal's structure, and relaxing or resizing it with learned potentials"}, "values": {"refractive_index_at_long_wavelengths": 1.96, "electronic_permittivity": 3.84, "refractive_index_at_589_nm": 1.57, "refractive_index_at_589_nm_by_polarisation": {"across c": 1.67, "along c": 1.35}, "birefringence_at_long_wavelengths": 0.232, "birefringence_at_589_nm": 0.319, "abbe_number": null, "onset_of_direct_absorption_at_1_per_μm_eV": 1.19, "onset_above_band_gap_eV": 0.02, "onset_of_direct_absorption_at_10_per_μm_eV": 1.23, "direct_absorption_at_589_nm_per_μm": 0, "efficiency_of_an_ideal_solar_cell_0.5_μm_thick_by_direct_absorption_percent": 20.4}, "ground_state": {"method": "r²SCAN", "program": "dft", "energy_above_hull_meV_per_atom": 3, "magnetic_order": "ferromagnetic", "kind_of_order_is_decided_in_this_method": false}, "notes_on_the_results": {"notes": ["Every transition is moved up by 0.96 eV, which makes the least direct gap 1.19 eV, as in HSE06. That is also its band gap, to within 0.02 eV.", "The transition across r²SCAN's least direct gap, at Γ, is weak: its Kane energy 2|p|²/m is 0.10 eV, as a mean over polarisations (0.05 across c and 0.19 along c). That is summed over the 3 transitions within about 0.03 eV of the lowest. No transition at that point up to 3.0 eV higher has a mean Kane energy of 1 eV. But absorption is strong just above that gap, so the transition across the least direct gap doesn't describe the edge.", "Up to 8 eV, the mean ε₂, smoothed, has peaks of 3.6 at 1.3 eV and 4.5 at 5.6 eV.", "The mean index rises by 0.2678 from 656 to 486 nm, for an Abbe number of 2.1, which doesn't count, since the crystal absorbs at or near those wavelengths.", "Sunlight (AM1.5G) offers 41.4 mA/cm² above the band gap of 1.17 eV, of which a film 500 nm thick on a mirror, with no reflection at its front, absorbs 25.7. With only the radiative loss of a perfect absorber with that gap, a film's efficiency would be 20.4%. That is as uncertain as the absorption near the edge.", "The shift exceeds the gap that it corrects, so the strength of the absorption near the edge is uncertain. Where that absorption is strong, the index is uncertain too, even at long wavelengths. In a magnet one shift for all transitions is crude, and those within an ion's own shell, which colour many such crystals, are missing.", "HSE06 can hold up moments and open a false gap in a compound of a 4d or 5d metal that is really a metal, as many ruthenates and molybdates are.", "The remaining notes are on the crystal's structure and ground state.", "The magnetic order is undecided, since the lowest states are too close to rank with confidence. The spins lie 8.6 Å or more apart and hardly couple, so they would be paramagnetic at all but the lowest temperatures.", "Without a U, the gap in r²SCAN of a compound with moments on an open d shell can be several times too narrow."]}, "run_times": {"this_property": ["HSE06 single point with band energies (34 atoms, 16 k-points, bands at 2 k-points, spin-polarised): 2.2 min on 16 vCPUs (AMD EPYC).", "r²SCAN single point with independent-particle optics, 2 runs (34 atoms, 98 k-points, spin-polarised): 76 s (1 k-point for the optics, 54 empty bands) and 14 min (115 empty bands) on 16 vCPUs (AMD EPYC).", "Together these used 4.7 vCPU-hours."]}}